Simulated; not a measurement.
{"material": "amorphous Ge₅₀Si₂₀S₃₀", "nominal_atomic_percent": {"Ge": 50.0, "S": 30.0, "Si": 20.0}, "how_its_cells_were_made": "A learned potential (a NEP) cooled 6 melts of about 100 atoms (starting temperature 1200 K) at 0.7 K/ps, under 0.3 GPa, and another, PET-MAD, annealed them. VASP, in r²SCAN+rVV10 without spin, then relaxed each glass's atoms and volume at 0 K. The melts were cooled under a load, which was chosen to bring six trial glasses near their measured densities. So fast a quench leaves more disorder than a real glass has, and the composition may really crystallise or unmix.", "cell": "Number 4 of 6. One cell's values scatter about the glass's.", "atoms_in_the_cell": {"Ge": 50, "S": 30, "Si": 20}, "structure": {"method": "A learned potential's quench, last relaxed in r²SCAN+rVV10 by our DFT code.", "cubic_cell_side_angstrom": 13.271, "positions_angstrom": {"Ge": [[11.28, 9.22, 7.86], [0.82, 6.83, 6.59], [3.25, 11.24, 12.78], [4.02, 10.76, 1.8], [11.94, 7.73, 11.82], [10.45, 6.99, 7.29], [9.95, 3.37, 0.9], [8.92, 2.29, 8.26], [12.92, 5.49, 11.74], [10.85, 1.29, 1.88], [0.68, 10.49, 10.54], [8.41, 11.84, 9.66], [11.76, 0.39, 10.26], [11.35, 11.27, 0.1], [9.72, 11.1, 7.6], [1.95, 11.33, 3.01], [0.11, 9.23, 6.65], [10.59, 2.58, 10.06], [6.46, 10.95, 11.07], [3.73, 7.2, 13.03], [4.8, 12.77, 11.52], [8.29, 7.94, 5.73], [12.25, 3.25, 6.27], [2.15, 5.4, 11.98], [7.31, 12.25, 1.0], [10.41, 1.58, 6.42], [7.22, 0.8, 9.4], [3.56, 1.32, 7.43], [6.06, 1.0, 13.24], [4.15, 7.37, 4.39], [6.72, 6.97, 3.97], [1.16, 2.14, 7.21], [10.23, 11.17, 3.7], [2.05, 1.72, 10.95], [4.41, 8.28, 2.04], [6.4, 10.83, 5.05], [9.75, 12.43, 1.54], [12.31, 5.36, 7.56], [3.35, 6.42, 6.64], [13.16, 0.16, 8.23], [10.48, 11.58, 11.03], [1.22, 3.35, 9.36], [0.67, 11.61, 12.71], [12.3, 4.3, 9.76], [11.74, 9.62, 10.2], [12.25, 4.16, 0.38], [12.82, 1.76, 0.48], [8.75, 10.36, 5.51], [13.27, 12.98, 2.76], [2.93, 11.43, 5.18]], "S": [[5.6, 4.37, 8.75], [5.02, 3.27, 11.72], [8.01, 1.11, 11.75], [3.22, 2.43, 1.27], [11.39, 3.93, 4.25], [6.18, 12.45, 6.63], [12.09, 11.97, 4.84], [8.16, 2.19, 3.51], [7.32, 10.32, 13.07], [0.07, 8.33, 0.3], [6.8, 7.98, 7.5], [3.78, 9.35, 7.53], [10.11, 7.68, 13.23], [6.18, 4.21, 1.56], [12.96, 6.6, 4.56], [1.15, 1.46, 3.78], [2.56, 5.17, 9.7], [5.32, 9.15, 10.36], [6.38, 3.39, 5.8], [1.37, 9.1, 3.05], [0.62, 4.65, 1.93], [9.41, 6.6, 9.37], [5.81, 6.69, 12.27], [3.01, 4.2, 5.96], [5.03, 0.57, 3.65], [8.56, 5.62, 3.64], [11.07, 9.01, 3.12], [6.7, 8.25, 2.13], [1.86, 8.57, 10.4], [8.03, 4.71, 11.58]], "Si": [[3.37, 0.17, 9.63], [11.37, 12.72, 6.82], [7.39, 4.05, 7.56], [3.04, 3.2, 12.55], [1.63, 11.97, 8.96], [1.19, 2.58, 1.96], [10.26, 2.13, 4.06], [3.55, 9.14, 11.58], [8.16, 4.01, 2.34], [13.05, 8.68, 4.34], [0.23, 0.54, 11.89], [4.63, 3.41, 7.07], [11.43, 9.02, 0.91], [4.41, 9.53, 5.45], [4.43, 13.19, 5.66], [9.15, 2.92, 11.95], [6.24, 4.71, 12.75], [5.84, 11.93, 2.93], [8.01, 6.31, 7.87], [2.03, 10.57, 7.17]]}}, "density": {"method": "The volume that VASP's r²SCAN+rVV10 gave after the learned potential's quench.", "known_error": "It was about 4% under the measured density in 32 chalcogenide glasses and films.", "g_per_cm3": 3.66}, "thermal_conductivity": {"method": "Calculated by the harmonic theory of Allen and Feldman, in r²SCAN+rVV10 without spin, by our plane-wave PAW DFT code. That relaxed the cell's atoms again at its volume, to 0.003 eV/Å, and found its force constants by perturbation theory, at 300 eV and Γ. They were interpolated to 4×4×4 wavevectors, with the long-ranged forces of the Born charges. A mode's diffusivity sums its couplings to the others by the heat flux, and we gave that sum's delta function a Gaussian's standard deviation of 0.67 meV, which is four spacings of the lower half of the modes. The modes have Bose–Einstein statistics, and the structure is frozen at every temperature. Anharmonicity, the long free paths of sound waves, any electrons' heat and a film's interfaces are left out.", "known_error": "It usually reads low, and it failed its check on changes. For about 35 chalcogenide glasses and films at room temperature, it gave a median of about 0.75 of the measured value, and 0.6 to 1.15 for eight in ten. Most bulk selenides read about 0.7, as did Ge₂Sb₂Te₅, the best-measured film, while one laboratory's films and two Te-rich glasses mostly read high. It followed the changes among bulk Ge–Ga–Se glasses, but among like tellurides it did worse than assuming none. Other temperatures are unchecked, and many such glasses soften or crystallise below 600 K.", "at_300_k_w_per_m_k": 0.31, "along_x_y_and_z_at_300_k_w_per_m_k": [0.32, 0.3, 0.309], "by_temperature_w_per_m_k": {"100 K": 0.25, "150 K": 0.283, "200 K": 0.297, "250 K": 0.305, "300 K": 0.31, "400 K": 0.314, "500 K": 0.317, "600 K": 0.318}}, "dielectric_response": {"method": "Perturbation theory in r²SCAN+rVV10 by our DFT code, on one shifted k-point, with the ions' part from the harmonic modes at Γ. One soft mode can dominate that part in a cell.", "known_error": "These weren't checked against measurements, and defect levels in a quenched cell's gap can inflate them. In 99 chalcogenide cells the electronic constant was a median 6% above that of a method in VASP, and the static one 9%. In this cell, the program warned that the k-points may be too few for this response.", "electronic_dielectric_constant": 12.6, "static_dielectric_constant": 16.1, "mean_born_charges_e": {"Ge": 0.54, "S": -1.95, "Si": 1.56}}, "run_times": ["r²SCAN+rVV10 relaxation, perturbation theory with a field and Allen–Feldman sums in our DFT code (100 atoms): 809 s on 16 vCPUs (AMD EPYC)."]}